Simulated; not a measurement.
{"material": "amorphous Ca₀.₆La₀.₄O₁.₂ on Si", "family": "amorphous insulators on silicon, germanium and other cubic channels", "design": {"channel": "Si", "host": "Ca", "guest": "La", "share": 0.4, "nitrogen": 0}, "what": "one cell of amorphous Ca₀.₆La₀.₄O₁.₂", "formula": "Ca27La18O54", "method": "Quenched from the melt with the learned potential PET-MAD, which also gave the vibrations, and relaxed with its cell in r²SCAN (our DFT code). The gap with vibrations is from one snapshot, so its difference from the gap at rest is noisy. A gap is at Γ. It passes over one filled level for every 20 anions, and up to as many empty ones that are spread over fewer than ten atoms. The optical permittivity is from r²SCAN in VASP.", "check_against_measurements": {"summary": "This method failed its check, against internal photoemission from one group on 12 channels and photoemission from seven groups on silicon. Between channels, a change in the insulator's conduction edge over the channel's valence edge was 0.68 eV off (root mean square), where 0.5 was allowed and predicting no change gives 0.70. A change of insulator was 0.69 eV off for electrons, against 0.64, and 0.87 for holes, against 0.92. Without silica, both were about twice as far off as predicting no change. Against internal photoemission, the conduction edges of insulators other than silica lay 0.5 eV too low on silicon, on average, and 0.5 eV too high on germanium. Barriers for holes were 0.7 eV too high on average, and Al₂O₃'s and HfO₂'s on silicon 0.9 to 2.3 eV too high. Nine of the alloy channels weren't compared, SiGe among them. The channel's gap, which the barrier for electrons subtracts, is unchecked, as are the density, the permittivity and the bonds.", "properties": {}}, "caveats": ["By our own rule, a cell is partly crystallised if its cations' strongest Bragg peak is over half a perfect crystal's. Glassy ones have 0.15 to 0.4 of it, and some lie between.", "The hybrid's gaps of these glasses can miss those of real films by about 2 eV either way. Silica's is 9.9 eV against a measured 8.9 (Afanas'ev and Stesmans, 2000)."], "quench_ps": 14.1, "partly_crystallised": false, "density_g_cm3": 4.137, "optical_permittivity_zz": 3.415, "gap_ev": {"r2scan": 3.046, "hse06": 3.975, "dielectric_dependent_pbe0": 5.054, "dielectric_dependent_pbe0_with_vibrations": 4.62}, "cations": {"Ca": {"anions_around": 4.815, "median_bond_angstrom": 2.331}, "La": {"anions_around": 5.5, "median_bond_angstrom": 2.416}}, "largest_force_left_ev_angstrom": 0.027, "structure_from_learned_potential": {"lattice_angstrom": [[12.105, 0.0, 0.0], [0.0, 12.105, 0.0], [0.0, 0.0, 12.105]], "sites_fractional": [["Ca", 0.4363, 0.2879, 0.8457], ["O", 0.7069, 0.7299, 0.4766], ["O", 0.6743, 0.9835, 0.0301], ["La", 0.6574, 0.4762, 0.77], ["Ca", 0.5443, 0.0822, 0.3327], ["Ca", 0.0112, 0.8949, 0.7345], ["La", 0.7296, 0.5911, 0.1039], ["Ca", 0.3028, 0.3325, 0.1619], ["O", 0.662, 0.7425, 0.2088], ["O", 0.5468, 0.5332, 0.1141], ["O", 0.5246, 0.465, 0.3926], ["Ca", 0.144, 0.338, 0.7292], ["O", 0.1339, 0.3041, 0.0885], ["La", 0.6886, 0.3447, 0.3315], ["O", 0.6101, 0.8686, 0.7917], ["La", 0.3965, 0.5697, 0.9843], ["Ca", 0.8173, 0.8447, 0.2358], ["O", 0.0944, 0.0557, 0.6606], ["Ca", 0.5955, 0.3594, 0.0562], ["La", 0.4693, 0.0171, 0.6214], ["O", 0.2044, 0.0201, 0.1416], ["O", 0.778, 0.4183, 0.1586], ["La", 0.4886, 0.109, 0.0566], ["O", 0.4249, 0.2799, 0.0344], ["La", 0.7762, 0.1127, 0.1567], ["Ca", 0.8998, 0.4428, 0.6218], ["La", 0.2867, 0.7712, 0.5053], ["O", 0.8865, 0.0176, 0.8319], ["Ca", 0.6768, 0.2622, 0.6003], ["Ca", 0.567, 0.8464, 0.0904], ["Ca", 0.317, 0.8447, 0.1581], ["O", 0.2827, 0.3945, 0.8358], ["La", 0.7503, 0.9811, 0.4973], ["O", 0.048, 0.4945, 0.7858], ["Ca", 0.4499, 0.5749, 0.2672], ["Ca", 0.0667, 0.9398, 0.2434], ["O", 0.0403, 0.2527, 0.8609], ["Ca", 0.2009, 0.1585, 0.5474], ["O", 0.5585, 0.9496, 0.4761], ["O", 0.5293, 0.3524, 0.6756], ["Ca", 0.2855, 0.082, 0.3057], ["O", 0.6011, 0.2172, 0.4407], ["O", 0.8073, 0.3145, 0.7365], ["O", 0.6895, 0.2216, 0.9601], ["O", 0.1436, 0.7728, 0.1863], ["La", 0.9145, 0.6112, 0.8613], ["Ca", 0.446, 0.7736, 0.7974], ["La", 0.9125, 0.7154, 0.5073], ["O", 0.0385, 0.3059, 0.5715], ["O", 0.0412, 0.7584, 0.8481], ["La", 0.091, 0.1393, 0.0182], ["La", 0.6653, 0.0496, 0.8335], ["Ca", 0.4316, 0.2977, 0.4612], ["O", 0.104, 0.7994, 0.582], ["O", 0.3204, 0.6324, 0.8087], ["Ca", 0.572, 0.8087, 0.3616], ["Ca", 0.6317, 0.5591, 0.5101], ["O", 0.8055, 0.6047, 0.7002], ["O", 0.3781, 0.85, 0.6419], ["O", 0.4817, 0.1016, 0.8582], ["O", 0.2761, 0.3383, 0.5809], ["O", 0.0721, 0.4278, 0.3093], ["O", 0.6096, 0.2013, 0.1873], ["O", 0.0195, 0.5641, 0.5467], ["O", 0.364, 0.2388, 0.2991], ["O", 0.8635, 0.8607, 0.6183], ["Ca", 0.0349, 0.7704, 0.0344], ["O", 0.6658, 0.0808, 0.6459], ["Ca", 0.1468, 0.6518, 0.7163], ["Ca", 0.9786, 0.2139, 0.4153], ["O", 0.3007, 0.5225, 0.1555], ["Ca", 0.694, 0.7581, 0.6705], ["O", 0.5521, 0.6169, 0.6798], ["Ca", 0.8306, 0.9017, 0.9656], ["O", 0.1154, 0.0776, 0.3897], ["O", 0.9245, 0.2021, 0.068], ["O", 0.4215, 0.7613, 0.0131], ["Ca", 0.0287, 0.9615, 0.5051], ["O", 0.7529, 0.4177, 0.506], ["O", 0.8505, 0.236, 0.2933], ["La", 0.9376, 0.1544, 0.7049], ["O", 0.3615, 0.0954, 0.491], ["O", 0.4559, 0.9694, 0.1968], ["O", 0.7712, 0.4925, 0.9301], ["O", 0.518, 0.4564, 0.8911], ["La", 0.1327, 0.5827, 0.2073], ["O", 0.894, 0.1001, 0.5259], ["O", 0.0476, 0.5677, 0.0458], ["Ca", 0.1329, 0.4277, 0.9468], ["O", 0.3907, 0.7425, 0.3357], ["O", 0.8488, 0.7255, 0.0166], ["Ca", 0.9551, 0.3483, 0.1852], ["O", 0.2651, 0.5942, 0.564], ["O", 0.7173, 0.9843, 0.3005], ["La", 0.3837, 0.4961, 0.6871], ["O", 0.9445, 0.8529, 0.3712], ["La", 0.1496, 0.4521, 0.4818], ["La", 0.8467, 0.3115, 0.9275], ["O", 0.9369, 0.9361, 0.1119]]}, "structure_after_r2scan": {"lattice_angstrom": [[11.942, 0.414, 0.434], [0.414, 12.193, -0.55], [0.434, -0.55, 12.315]], "sites_fractional": [["Ca", 0.4481, 0.2821, 0.8803], ["O", 0.7104, 0.6791, 0.4804], ["O", 0.6989, 0.9966, 0.027], ["La", 0.6446, 0.4821, 0.7894], ["Ca", 0.5631, 0.052, 0.3315], ["Ca", 0.0037, 0.8875, 0.6975], ["La", 0.7403, 0.5911, 0.1437], ["Ca", 0.2707, 0.363, 0.1769], ["O", 0.6775, 0.7652, 0.2244], ["O", 0.5404, 0.5658, 0.1557], ["O", 0.5068, 0.4258, 0.4012], ["Ca", 0.1331, 0.3278, 0.7348], ["O", 0.114, 0.361, 0.0893], ["La", 0.6841, 0.325, 0.3497], ["O", 0.6578, 0.8487, 0.7991], ["La", 0.4, 0.6148, 0.0354], ["Ca", 0.8451, 0.8405, 0.2039], ["O", 0.0955, 0.033, 0.6274], ["Ca", 0.5856, 0.3903, 0.0714], ["La", 0.4664, 0.0254, 0.6071], ["O", 0.207, 0.066, 0.1139], ["O", 0.7461, 0.4046, 0.1706], ["La", 0.52, 0.1279, 0.0722], ["O", 0.4237, 0.2993, 0.0766], ["La", 0.8087, 0.1094, 0.1601], ["Ca", 0.8813, 0.4328, 0.6147], ["La", 0.3164, 0.7377, 0.5727], ["O", 0.877, 0.0144, 0.8049], ["Ca", 0.6647, 0.2552, 0.6145], ["Ca", 0.6247, 0.8366, 0.0647], ["Ca", 0.3375, 0.9174, 0.0729], ["O", 0.2714, 0.3486, 0.8482], ["La", 0.7581, 0.9779, 0.4916], ["O", 0.0501, 0.4962, 0.7882], ["Ca", 0.4267, 0.5457, 0.3028], ["Ca", 0.0914, 0.948, 0.1974], ["O", 0.0248, 0.2376, 0.8441], ["Ca", 0.1981, 0.1396, 0.5297], ["O", 0.5698, 0.9322, 0.4695], ["O", 0.5208, 0.351, 0.7138], ["Ca", 0.2864, 0.1047, 0.2858], ["O", 0.5992, 0.193, 0.4566], ["O", 0.7998, 0.314, 0.7364], ["O", 0.6589, 0.2375, 0.9521], ["O", 0.2015, 0.7979, 0.1065], ["La", 0.897, 0.6163, 0.888], ["Ca", 0.4912, 0.7837, 0.8036], ["La", 0.9005, 0.6676, 0.4277], ["O", 0.0443, 0.2893, 0.5617], ["O", 0.005, 0.768, 0.8242], ["La", 0.1122, 0.1883, 0.9995], ["La", 0.6686, 0.0371, 0.832], ["Ca", 0.4232, 0.2788, 0.465], ["O", 0.1282, 0.781, 0.5697], ["O", 0.275, 0.6056, 0.891], ["Ca", 0.5849, 0.768, 0.383], ["Ca", 0.5838, 0.5494, 0.5242], ["O", 0.8034, 0.5893, 0.7252], ["O", 0.4001, 0.8705, 0.6765], ["O", 0.4783, 0.0899, 0.8848], ["O", 0.2758, 0.3184, 0.5962], ["O", 0.9192, 0.5761, 0.249], ["O", 0.6225, 0.186, 0.2167], ["O", 0.0022, 0.5403, 0.5179], ["O", 0.2577, 0.2949, 0.3442], ["O", 0.8808, 0.835, 0.5626], ["Ca", 0.145, 0.7431, 0.9385], ["O", 0.6502, 0.0715, 0.6496], ["Ca", 0.0722, 0.6317, 0.667], ["Ca", 0.986, 0.1869, 0.4085], ["O", 0.2745, 0.5492, 0.1949], ["Ca", 0.7426, 0.7444, 0.6592], ["O", 0.5155, 0.6089, 0.7039], ["Ca", 0.8705, 0.8985, 0.9458], ["O", 0.1267, 0.0488, 0.3669], ["O", 0.931, 0.2209, 0.0609], ["O", 0.4629, 0.784, 0.9899], ["Ca", 0.0511, 0.9175, 0.4679], ["O", 0.7219, 0.4095, 0.5304], ["O", 0.8751, 0.2507, 0.2969], ["La", 0.9384, 0.1474, 0.6925], ["O", 0.3735, 0.0963, 0.457], ["O", 0.4445, 0.0026, 0.191], ["O", 0.7619, 0.4929, 0.9526], ["O", 0.4997, 0.4743, 0.9245], ["La", 0.0995, 0.654, 0.1925], ["O", 0.8944, 0.0908, 0.5166], ["O", 0.0454, 0.6251, 0.0223], ["Ca", 0.15, 0.4731, 0.9459], ["O", 0.4438, 0.6732, 0.4348], ["O", 0.801, 0.7473, 0.0226], ["Ca", 0.9339, 0.375, 0.1893], ["O", 0.2491, 0.5632, 0.606], ["O", 0.7624, 0.9923, 0.3024], ["La", 0.3586, 0.4788, 0.7383], ["O", 0.0011, 0.8059, 0.3105], ["La", 0.1713, 0.4185, 0.4881], ["La", 0.8308, 0.3052, 0.9282], ["O", 0.9426, 0.955, 0.1018]]}, "run_times": ["r²SCAN and HSE06 on the channel's crystal in our DFT code (8 atoms): 26 s on 16 vCPUs (Intel Xeon).", "melt, quench and vibrations of the glass with PET-MAD, 6 runs (99 atoms): 1,885 to 1,964 s each on 4 vCPUs (AMD EPYC).", "r²SCAN relaxation of the glass in our DFT code, 6 runs (99 atoms): 185 to 927 s each on 16 vCPUs (AMD EPYC, Intel Xeon).", "levels of the glass in our DFT code, once with HSE06 and twice with dielectric-dependent PBE0, 6 runs (99 atoms): 221 to 698 s each on 16 vCPUs (AMD EPYC).", "melt and quench of the insulator on the channel with PET-MAD, 10 runs (214 atoms): 634 to 1,375 s each on 16 vCPUs (AMD EPYC, Intel Xeon).", "r²SCAN relaxation of the stack in our DFT code, 10 runs (214 atoms): 192 to 502 s each on 16 vCPUs (AMD EPYC, Intel Xeon)."]}